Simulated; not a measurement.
{"series": "Core levels after adsorption of TaCl5 on α-cristobalite SiO₂(101)", "what_changes": "how the surface is ended", "about": "These values are gathered from the members' own records, and the series may have further members that aren't given here. A pair of members is compared in the methods that have both. The methods disagree on it if two put it in opposite orders, each by more than any stated margin, and it's otherwise too close to tell if one is within that margin. Signs are counted likewise. A percentage is null where the mean size is within the margin. Agreement between methods doesn't show that they're right.", "quantities": [{"quantity": "Ta 4f7/2 binding energy from the clean face's vacuum level, in eV", "methods_and_checks": ["Plane-wave PAW DFT in VASP 6.6.1, as the difference of total energies with and without a core hole, corrected on a surface for the hole's periodic images. Each functional takes the same structure, which r²SCAN+rVV10 in our DFT code relaxed, mostly from a learned potential's proposal. Each element's binding energies are tied to one measured line, so the functionals' agreement on their size shows little, and it's their changes between members that test them. The runs have a frozen core, and on our test molecules r²SCAN's 2p shifts of Al, Si, P and S were on average 6 to 7% larger than all-electron PySCF's, by up to 0.6 eV, and some metals' were off by as large a share or more. A small shift whose initial- and final-state parts nearly cancel can be off by a larger one. A member with unlike atoms of an element gives the sort that its note names. Unless the quantity names an element, that atom can be of another element from one member to the next, as the one that binds comes first. Outside metals each face has its own zero, its vacuum level, so a change of binding energy between faces includes that of their potentials, and spectra wouldn't show it as it stands. Members can differ in their site and coverage, and their own records have the known errors."], "members": [{"member": "α-cristobalite SiO₂(101) with 4.9 F per nm²", "note": "4f7/2 of Ta in TaCl5, bonded to 5 Cl, and to F of the surface; its sort is unchecked against measurements", "r²SCAN": 33.32, "HSE06": 33.33, "PBEsol": 32.67}, {"member": "α-cristobalite SiO₂(101) with 4.9 single silanols per nm²", "note": "4f7/2 of Ta in TaCl5, bonded to 5 Cl, and to O of the surface; its sort is unchecked against measurements", "r²SCAN": 33.04, "HSE06": 33.07, "PBEsol": 32.37}, {"member": "α-cristobalite SiO₂(101) with 2.4 OSiMe₃ and 2.4 OH per nm²", "note": "4f7/2 of Ta in TaCl5, bonded to 5 Cl, and to O of the surface; its own record has a doubt; its sort is unchecked against measurements. Its energy was slow to settle, probably as electrons drifted into a level that the hole pulls down, so every functional's value may include some or all of that transfer.", "r²SCAN": 32.18, "HSE06": 32.24, "PBEsol": 31.5}], "agreement": {"margin": 0.1, "all methods": {"on_each_member's_sign": {"agree": 3, "disagree": 0}, "on_each_pair's_order": {"agree": 3, "disagree": 0}}, "HSE06 against r²SCAN": {"on_each_member's_sign": {"agree": 3, "disagree": 0}, "on_each_pair's_order": {"agree": 3, "disagree": 0}, "mean_difference": 0.0333, "mean_absolute_difference_as_percent_of_the_mean_size": 0.1, "mean_absolute_difference_in_changes_between_members_as_percent_of_their_mean_size": 4.4}, "PBEsol against r²SCAN": {"on_each_member's_sign": {"agree": 3, "disagree": 0}, "on_each_pair's_order": {"agree": 3, "disagree": 0}, "mean_difference": -0.667, "mean_absolute_difference_as_percent_of_the_mean_size": 2.0, "mean_absolute_difference_in_changes_between_members_as_percent_of_their_mean_size": 2.6}}}, {"quantity": "shift from free TaCl5's Ta bonded to 5 Cl, in eV", "methods_and_checks": ["Plane-wave PAW DFT in VASP 6.6.1, as the difference of total energies with and without a core hole, corrected on a surface for the hole's periodic images. Each functional takes the same structure, which r²SCAN+rVV10 in our DFT code relaxed, mostly from a learned potential's proposal. Each element's binding energies are tied to one measured line, so the functionals' agreement on their size shows little, and it's their changes between members that test them. The runs have a frozen core, and on our test molecules r²SCAN's 2p shifts of Al, Si, P and S were on average 6 to 7% larger than all-electron PySCF's, by up to 0.6 eV, and some metals' were off by as large a share or more. A small shift whose initial- and final-state parts nearly cancel can be off by a larger one. A member with unlike atoms of an element gives the sort that its note names. Unless the quantity names an element, that atom can be of another element from one member to the next, as the one that binds comes first. Outside metals each face has its own zero, its vacuum level, so a change of binding energy between faces includes that of their potentials, and spectra wouldn't show it as it stands. Members can differ in their site and coverage, and their own records have the known errors."], "members": [{"member": "α-cristobalite SiO₂(101) with 4.9 F per nm²", "note": "4f7/2 of Ta in TaCl5, bonded to 5 Cl, and to F of the surface; counted from free TaCl5's Ta bonded to 5 Cl; its sort is unchecked against measurements", "r²SCAN": -0.53, "HSE06": -0.51, "PBEsol": -0.58}, {"member": "α-cristobalite SiO₂(101) with 4.9 single silanols per nm²", "note": "4f7/2 of Ta in TaCl5, bonded to 5 Cl, and to O of the surface; counted from free TaCl5's Ta bonded to 5 Cl; its sort is unchecked against measurements", "r²SCAN": -0.81, "HSE06": -0.77, "PBEsol": -0.88}, {"member": "α-cristobalite SiO₂(101) with 2.4 OSiMe₃ and 2.4 OH per nm²", "note": "4f7/2 of Ta in TaCl5, bonded to 5 Cl, and to O of the surface; counted from free TaCl5's Ta bonded to 5 Cl; its own record has a doubt; its sort is unchecked against measurements. Its energy was slow to settle, probably as electrons drifted into a level that the hole pulls down, so every functional's value may include some or all of that transfer.", "r²SCAN": -1.66, "HSE06": -1.6, "PBEsol": -1.75}], "agreement": {"margin": 0.1, "all methods": {"on_each_member's_sign": {"agree": 3, "disagree": 0}, "on_each_pair's_order": {"agree": 3, "disagree": 0}}, "HSE06 against r²SCAN": {"on_each_member's_sign": {"agree": 3, "disagree": 0}, "on_each_pair's_order": {"agree": 3, "disagree": 0}, "mean_difference": 0.04, "mean_absolute_difference_as_percent_of_the_mean_size": 4.0, "mean_absolute_difference_in_changes_between_members_as_percent_of_their_mean_size": 3.5}, "PBEsol against r²SCAN": {"on_each_member's_sign": {"agree": 3, "disagree": 0}, "on_each_pair's_order": {"agree": 3, "disagree": 0}, "mean_difference": -0.07, "mean_absolute_difference_as_percent_of_the_mean_size": 7.0, "mean_absolute_difference_in_changes_between_members_as_percent_of_their_mean_size": 3.5}}}, {"quantity": "Cl 2p3/2 binding energy from the clean face's vacuum level, in eV", "methods_and_checks": ["Plane-wave PAW DFT in VASP 6.6.1, as the difference of total energies with and without a core hole, corrected on a surface for the hole's periodic images. Each functional takes the same structure, which r²SCAN+rVV10 in our DFT code relaxed, mostly from a learned potential's proposal. Each element's binding energies are tied to one measured line, so the functionals' agreement on their size shows little, and it's their changes between members that test them. The runs have a frozen core, and on our test molecules r²SCAN's 2p shifts of Al, Si, P and S were on average 6 to 7% larger than all-electron PySCF's, by up to 0.6 eV, and some metals' were off by as large a share or more. A small shift whose initial- and final-state parts nearly cancel can be off by a larger one. A member with unlike atoms of an element gives the sort that its note names. Unless the quantity names an element, that atom can be of another element from one member to the next, as the one that binds comes first. Outside metals each face has its own zero, its vacuum level, so a change of binding energy between faces includes that of their potentials, and spectra wouldn't show it as it stands. Members can differ in their site and coverage, and their own records have the known errors."], "members": [{"member": "α-cristobalite SiO₂(101) with 4.9 F per nm²", "note": "2p3/2 of Cl in TaCl5, bonded to Ta; the mean of 4 at 205.07 and 1 at 206.10 in r²SCAN; its sort is unchecked against measurements", "r²SCAN": 205.27, "HSE06": 205.3, "PBEsol": 205.23}, {"member": "α-cristobalite SiO₂(101) with 4.9 single silanols per nm²", "note": "2p3/2 of Cl in TaCl5, bonded to Ta; the mean of 4 at 204.75 and 1 at 205.32 in r²SCAN; its sort is unchecked against measurements", "r²SCAN": 204.86, "HSE06": 204.89, "PBEsol": 204.84}, {"member": "α-cristobalite SiO₂(101) with 2.4 OSiMe₃ and 2.4 OH per nm²", "note": "2p3/2 of Cl in TaCl5, bonded to Ta; the mean of 4 at 203.93 and 1 at 204.67 in r²SCAN; its sort is unchecked against measurements", "r²SCAN": 204.08, "HSE06": 204.09, "PBEsol": 204.03}], "agreement": {"margin": 0.1, "all methods": {"on_each_member's_sign": {"agree": 3, "disagree": 0}, "on_each_pair's_order": {"agree": 3, "disagree": 0}}, "HSE06 against r²SCAN": {"on_each_member's_sign": {"agree": 3, "disagree": 0}, "on_each_pair's_order": {"agree": 3, "disagree": 0}, "mean_difference": 0.0233, "mean_absolute_difference_as_percent_of_the_mean_size": 0.0, "mean_absolute_difference_in_changes_between_members_as_percent_of_their_mean_size": 1.7}, "PBEsol against r²SCAN": {"on_each_member's_sign": {"agree": 3, "disagree": 0}, "on_each_pair's_order": {"agree": 3, "disagree": 0}, "mean_difference": -0.0367, "mean_absolute_difference_as_percent_of_the_mean_size": 0.0, "mean_absolute_difference_in_changes_between_members_as_percent_of_their_mean_size": 2.5}}}, {"quantity": "shift from free TaCl5's Cl bonded to Ta, in eV", "methods_and_checks": ["Plane-wave PAW DFT in VASP 6.6.1, as the difference of total energies with and without a core hole, corrected on a surface for the hole's periodic images. Each functional takes the same structure, which r²SCAN+rVV10 in our DFT code relaxed, mostly from a learned potential's proposal. Each element's binding energies are tied to one measured line, so the functionals' agreement on their size shows little, and it's their changes between members that test them. The runs have a frozen core, and on our test molecules r²SCAN's 2p shifts of Al, Si, P and S were on average 6 to 7% larger than all-electron PySCF's, by up to 0.6 eV, and some metals' were off by as large a share or more. A small shift whose initial- and final-state parts nearly cancel can be off by a larger one. A member with unlike atoms of an element gives the sort that its note names. Unless the quantity names an element, that atom can be of another element from one member to the next, as the one that binds comes first. Outside metals each face has its own zero, its vacuum level, so a change of binding energy between faces includes that of their potentials, and spectra wouldn't show it as it stands. Members can differ in their site and coverage, and their own records have the known errors."], "members": [{"member": "α-cristobalite SiO₂(101) with 4.9 F per nm²", "note": "2p3/2 of Cl in TaCl5, bonded to Ta; the mean of 4 at -0.90 and 1 at 0.13 in r²SCAN; counted from free TaCl5's Cl bonded to Ta (the mean of 5 such atoms, at 205.97 eV in r²SCAN, which lie from 205.54 to 206.26); its sort is unchecked against measurements", "r²SCAN": -0.69, "HSE06": -0.7, "PBEsol": -0.74}, {"member": "α-cristobalite SiO₂(101) with 4.9 single silanols per nm²", "note": "2p3/2 of Cl in TaCl5, bonded to Ta; the mean of 4 at -1.22 and 1 at -0.64 in r²SCAN; counted from free TaCl5's Cl bonded to Ta (the mean of 5 such atoms, at 205.97 eV in r²SCAN, which lie from 205.54 to 206.26); its sort is unchecked against measurements", "r²SCAN": -1.1, "HSE06": -1.11, "PBEsol": -1.13}, {"member": "α-cristobalite SiO₂(101) with 2.4 OSiMe₃ and 2.4 OH per nm²", "note": "2p3/2 of Cl in TaCl5, bonded to Ta; the mean of 4 at -2.03 and 1 at -1.30 in r²SCAN; counted from free TaCl5's Cl bonded to Ta (the mean of 5 such atoms, at 205.97 eV in r²SCAN, which lie from 205.54 to 206.26); its sort is unchecked against measurements", "r²SCAN": -1.89, "HSE06": -1.91, "PBEsol": -1.94}], "agreement": {"margin": 0.1, "all methods": {"on_each_member's_sign": {"agree": 3, "disagree": 0}, "on_each_pair's_order": {"agree": 3, "disagree": 0}}, "HSE06 against r²SCAN": {"on_each_member's_sign": {"agree": 3, "disagree": 0}, "on_each_pair's_order": {"agree": 3, "disagree": 0}, "mean_difference": -0.0133, "mean_absolute_difference_as_percent_of_the_mean_size": 1.1, "mean_absolute_difference_in_changes_between_members_as_percent_of_their_mean_size": 0.8}, "PBEsol against r²SCAN": {"on_each_member's_sign": {"agree": 3, "disagree": 0}, "on_each_pair's_order": {"agree": 3, "disagree": 0}, "mean_difference": -0.0433, "mean_absolute_difference_as_percent_of_the_mean_size": 3.5, "mean_absolute_difference_in_changes_between_members_as_percent_of_their_mean_size": 1.7}}}, {"quantity": "shift from the substrate's own line, of a surface atom that the species has changed, in eV", "methods_and_checks": ["Plane-wave PAW DFT in VASP 6.6.1, as the difference of total energies with and without a core hole, corrected on a surface for the hole's periodic images. Each functional takes the same structure, which r²SCAN+rVV10 in our DFT code relaxed, mostly from a learned potential's proposal. Each element's binding energies are tied to one measured line, so the functionals' agreement on their size shows little, and it's their changes between members that test them. The runs have a frozen core, and on our test molecules r²SCAN's 2p shifts of Al, Si, P and S were on average 6 to 7% larger than all-electron PySCF's, by up to 0.6 eV, and some metals' were off by as large a share or more. A small shift whose initial- and final-state parts nearly cancel can be off by a larger one. A member with unlike atoms of an element gives the sort that its note names. Unless the quantity names an element, that atom can be of another element from one member to the next, as the one that binds comes first. Outside metals each face has its own zero, its vacuum level, so a change of binding energy between faces includes that of their potentials, and spectra wouldn't show it as it stands. Members can differ in their site and coverage, and their own records have the known errors."], "members": [{"member": "α-cristobalite SiO₂(101) with 4.9 single silanols per nm²", "note": "1s of surface O bonded to H and Si, and to Ta of the species; its sort is unchecked against measurements", "r²SCAN": 1.23, "HSE06": 1.27, "PBEsol": 1.13}, {"member": "α-cristobalite SiO₂(101) with 2.4 OSiMe₃ and 2.4 OH per nm²", "note": "1s of surface O bonded to H and Si, and to Ta of the species; its sort is unchecked against measurements", "r²SCAN": 1.56, "HSE06": 1.59, "PBEsol": 1.45}], "agreement": {"margin": 0.1, "all methods": {"on_each_member's_sign": {"agree": 2, "disagree": 0}, "on_each_pair's_order": {"agree": 1, "disagree": 0}}, "HSE06 against r²SCAN": {"on_each_member's_sign": {"agree": 2, "disagree": 0}, "on_each_pair's_order": {"agree": 1, "disagree": 0}, "mean_difference": 0.035, "mean_absolute_difference_as_percent_of_the_mean_size": 2.5, "mean_absolute_difference_in_changes_between_members_as_percent_of_their_mean_size": 3.0}, "PBEsol against r²SCAN": {"on_each_member's_sign": {"agree": 2, "disagree": 0}, "on_each_pair's_order": {"agree": 1, "disagree": 0}, "mean_difference": -0.105, "mean_absolute_difference_as_percent_of_the_mean_size": 7.5, "mean_absolute_difference_in_changes_between_members_as_percent_of_their_mean_size": 3.0}}}]}